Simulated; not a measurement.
{"formula": "Sr4InAl3", "space_group": "Pmm2", "property": "orbital make-up of the electronic states", "method": {"name": "r²SCAN, with Löwdin's projections of the states", "program": "our DFT code", "known_error": "In our tests on 61 crystals, our DFT code and VASP agreed within 0.05 eV on a centre and 1 point on a share nine times in ten, but another choice of orbitals often changes a share by 10 to 60% of itself, and typically moves a centre by 0.1 eV, or by 0.3 for an early metal's d and 0.7 for a metal's p."}, "notes": ["Our DFT code projects the states on free atoms' orbitals, made orthogonal by Löwdin's method, and our own script averages over energy, so counts and shares are approximate.", "A shell's centre is the mean energy of the middle 80% of its filled states, over all its element's atoms, and its marks are the means around their 10% and 90% points. Its count includes its share of the bonds, so a formally empty shell has one too.", "Energies are from the Fermi level, and states are counted down to −17 eV. A shell may have gaps between its marks, so its centre is a mean and needn't be a level. Weight in a distant band can pull a mark far out, and the centre too.", "Densities of states are of both spins, and are converged to about 5%, except beside narrow peaks and in dips. Those at the Fermi level are averaged over about 0.1 eV, so beside a steep edge they take in its tail.", "The rest of the states lies in shells that aren't named, such as most elements' outer s, or in no orbital, as between the atoms. Most metals' empty p shells aren't projected on, so their neighbours' counts and shares take in part of that weight.", "The empty d shell of Sr is projected on for the shares, and not for the counts.", "The d shell of Sr is wide enough to take in part of the neighbours' states, so its weight at the Fermi level can be too high.", "These states are calculated without spin–orbit coupling, which would split In 5p."], "values": {"filled_shells": {"In 5s": {"electrons_per_atom": 1.4, "centre_eV": -5.3, "lower_mark_eV": -6.7, "upper_mark_eV": -2.4}, "In 5p": {"electrons_per_atom": 3.0, "centre_eV": -1.33, "lower_mark_eV": -4.1, "upper_mark_eV": -0.2}, "Al 3p": {"electrons_per_atom": 2.9, "centre_eV": -1.33, "lower_mark_eV": -4.2, "upper_mark_eV": -0.2}}, "states_at_the_fermi_level_per_eV_per_atom": 0.75, "mean_states_per_eV_per_atom_in_ranges_from_the_fermi_level": {"−1.5 to 0 eV": 0.75, "−0.3 to 0 eV": 1.03, "0 to 0.3 eV": 0.66, "0 to 1.5 eV": 0.6}, "shares_at_the_fermi_level_percent": {"Al 3p": 42, "Sr 4d": 36, "In 5p": 14, "the rest": 7}, "states_at_the_fermi_level_per_eV_per_atom_of_its_element": {"Sr 4d": 0.54, "In 5s": 0.017, "In 5p": 0.83, "Al 3p": 0.84}}, "structure": {"cell": {"a": 4.912, "b": 4.612, "c": 12.201}, "sites": [["Sr", "1a", 0, 0, 0], ["Sr", "1b", 0, 0.5, 0.2821], ["Sr", "1c", 0.5, 0, 0.4957], ["Sr", "1d", 0.5, 0.5, 0.7837], ["In", "1a", 0, 0, 0.7042], ["Al", "1b", 0, 0.5, 0.5767], ["Al", "1c", 0.5, 0, 0.1956], ["Al", "1d", 0.5, 0.5, 0.0855]], "relaxed_in": "r²SCAN", "starting_structure": "a calculated one from the Alexandria database"}, "ground_state": {"method": "r²SCAN", "program": "our DFT code", "energy_above_hull_meV_per_atom": 60, "magnetic_order": "none"}, "notes_on_the_results": {"notes": ["Within 1.5 eV of the Fermi level the density of states, per eV and atom and averaged over about 0.1 eV, is highest (1.14) at −0.20 eV. It stays above half of that from −0.72 to +0.33 eV. Within 1.5 eV of the Fermi level it is lowest (0.39) at +0.65 eV."]}, "run_times": {"this_property": ["Our DFT code, r²SCAN single point with density of states, 2 runs (8 atoms, 168 k-points, 1,176-point k-mesh for the density of states): 44 s each on 16 vCPUs.", "Of these, the runs added for the analysis of the shells (methods run: r²SCAN) used 12 vCPU-minutes.", "Of these, the runs added for the analysis of the Fermi level (methods run: r²SCAN) used 12 vCPU-minutes.", "A calculation may also rest on runs that weren't added for it."]}}